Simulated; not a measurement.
{"material": "amorphous Si₅₅B₄₅ oxynitride with 50% N", "nominal_atomic_percent": {"B": 18.6, "N": 29.34, "O": 29.34, "Si": 22.73}, "how_its_cells_were_made": "The learned potential PET-MAD-S 1.6 cooled 6 melts of about 100 atoms (starting temperature 3900 to 4300 K) at 110 to 120 K/ps, with its pressure corrected to DFT's, to 45% of their starting temperature, and then to 300 K in a few ps. VASP, in r²SCAN+rVV10 without spin, then relaxed each glass's atoms and volume at 0 K. Springs kept the hot anions from pairing. So fast a quench leaves more disorder than a real glass has, and the composition may really crystallise or unmix.", "caution": "Some of these results are doubtful; see the notes after them.", "cell": "Number 3 of 6. One cell's values scatter about the glass's.", "atoms_in_the_cell": {"B": 19, "N": 29, "O": 29, "Si": 22}, "structure": {"method": "A learned potential's quench, last relaxed in r²SCAN+rVV10 by our DFT code.", "cubic_cell_side_angstrom": 10.624, "positions_angstrom": {"B": [[7.93, 7.58, 1.27], [8.46, 2.75, 4.64], [6.01, 10.28, 1.37], [2.39, 5.13, 5.86], [3.61, 1.36, 0.64], [7.49, 0.43, 10.28], [1.74, 7.8, 5.97], [0.25, 1.48, 5.21], [0.46, 1.37, 9.65], [1.44, 5.85, 1.12], [6.55, 4.59, 5.25], [3.26, 6.08, 10.18], [0.43, 6.0, 4.7], [2.95, 4.35, 8.42], [8.63, 9.72, 6.01], [7.41, 1.49, 2.66], [1.01, 7.08, 8.5], [3.42, 0.17, 8.88], [7.4, 4.31, 9.59]], "N": [[8.04, 2.14, 1.38], [9.17, 6.93, 1.01], [6.45, 4.09, 0.05], [3.68, 4.77, 9.59], [7.96, 4.0, 5.51], [8.46, 9.72, 4.56], [8.77, 6.07, 6.64], [0.03, 1.71, 0.19], [8.7, 4.58, 10.17], [5.0, 9.2, 1.44], [3.44, 0.9, 7.61], [6.75, 0.1, 2.53], [9.9, 2.54, 4.93], [7.29, 4.03, 8.18], [9.73, 6.1, 4.1], [6.13, 1.73, 6.76], [5.74, 8.38, 4.27], [2.19, 6.97, 9.24], [6.79, 5.72, 4.36], [0.86, 6.39, 2.33], [7.56, 7.91, 2.67], [1.0, 4.93, 5.42], [4.35, 7.2, 10.23], [3.01, 5.07, 7.16], [10.19, 6.83, 8.88], [5.51, 4.41, 6.19], [1.29, 2.13, 6.07], [0.87, 7.53, 7.07], [7.57, 2.13, 3.85]], "O": [[2.44, 9.04, 0.42], [4.66, 10.14, 5.63], [5.97, 10.17, 7.79], [5.01, 2.9, 8.75], [8.42, 0.23, 6.75], [0.92, 0.99, 8.49], [2.92, 8.39, 5.79], [4.22, 2.57, 0.71], [9.84, 0.51, 2.49], [10.01, 3.77, 7.36], [2.74, 5.9, 0.9], [1.21, 7.25, 4.7], [3.35, 5.65, 4.98], [7.67, 1.13, 9.1], [3.32, 0.59, 1.77], [2.66, 8.72, 2.91], [0.26, 0.17, 4.87], [6.97, 7.69, 0.3], [4.97, 7.19, 6.47], [9.04, 8.64, 6.72], [8.82, 4.64, 2.21], [8.61, 10.49, 0.24], [6.23, 0.19, 0.12], [3.27, 0.84, 10.04], [3.49, 9.45, 8.73], [5.34, 6.55, 2.1], [0.5, 5.3, 0.25], [2.17, 3.21, 8.4], [0.02, 8.83, 3.11]], "Si": [[9.75, 7.31, 7.28], [6.25, 7.01, 3.36], [9.91, 10.13, 3.72], [9.74, 5.94, 10.28], [3.35, 9.57, 1.66], [7.07, 9.35, 3.56], [8.01, 3.82, 0.99], [4.81, 3.64, 10.22], [1.29, 7.87, 3.08], [8.39, 5.69, 5.0], [3.12, 8.26, 9.76], [9.75, 6.02, 2.36], [5.4, 7.62, 0.82], [4.57, 8.52, 5.53], [8.55, 4.43, 7.15], [9.37, 1.09, 1.05], [7.16, 0.66, 7.65], [4.38, 5.69, 6.31], [2.03, 1.83, 7.55], [5.92, 3.26, 7.47], [4.92, 0.49, 6.88], [0.24, 3.48, 5.98]]}}, "density": {"method": "The volume that VASP's r²SCAN+rVV10 gave after the learned potential's quench.", "known_error": "It was 4% from the measured density (root mean square) in 45 oxide glasses and dense films.", "g_per_cm3": 2.34}, "thermal_conductivity": {"method": "Calculated by the harmonic theory of Allen and Feldman, in r²SCAN+rVV10 without spin, by our plane-wave PAW DFT code. That relaxed the cell's atoms again at its volume, to 0.003 eV/Å, and found its force constants by perturbation theory, at 500 eV and Γ. They were interpolated to 4×4×4 wavevectors, with the long-ranged forces of the Born charges. A mode's diffusivity sums its couplings to the others by the heat flux, and we gave that sum's delta function a Gaussian's standard deviation of 2 meV, which is four spacings of the lower half of the modes. The modes have Bose–Einstein statistics, and the structure is frozen at every temperature. Anharmonicity, the long free paths of sound waves, any electrons' heat and a film's interfaces are left out.", "known_error": "It usually reads low, and it failed its check on films. For about 55 bulk oxide glasses at room temperature, it gave a median 0.8 of the measured value, and 0.65 to 1.1 for eight in ten. About a quarter of those were measured as diffusivities, which we multiplied by our own heat capacities. For 19 oxide and nitride films the median was 0.8 too, but that range was 0.5 to 1.6, and it predicted the changes between one laboratory's films no better than assuming none. In–Zn and In–Ga–Zn oxides read 0.45 to 0.75, and no oxide of Hf or Zr could be checked. Other temperatures are nearly unchecked, and the cold values can be much lower still, as Si₃N₄'s was at 100 K.", "at_300_k_w_per_m_k": 0.952, "along_x_y_and_z_at_300_k_w_per_m_k": [0.968, 0.868, 1.02], "by_temperature_w_per_m_k": {"100 K": 0.375, "150 K": 0.575, "200 K": 0.732, "250 K": 0.855, "300 K": 0.952, "400 K": 1.09, "500 K": 1.18, "600 K": 1.24}}, "dielectric_response": {"method": "Perturbation theory in r²SCAN+rVV10 by our DFT code, on a shifted 2×2×2 mesh, with the ions' part from the harmonic modes at Γ. One soft mode can dominate that part in a cell.", "known_error": "These weren't themselves checked against measurements. In 356 oxide cells both constants were a median 2% above those of a method in VASP, whose static constant erred by about 25% against measured oxides. That one was 1.6 to 1.8 times too high for five of nine films with much La or Zr, and only 0.4 to 0.6 of the four highest measured constants, those of Nb₂O₅, SrTa₂O₆, LaLuO₃ and a bismuth borate.", "electronic_dielectric_constant": 2.9, "static_dielectric_constant": 5.12, "mean_born_charges_e": {"B": 2.15, "N": -2.09, "O": -1.73, "Si": 3.18}}, "notes_on_the_results": {"caution": ["In this cell, as last relaxed in r²SCAN+rVV10 by our DFT code, boron has only two neighbours within 2 Å at 1 of 19 sites. The learned potential's fast quench often leaves such atoms, which a real glass needn't have. In r²SCAN+rVV10, cells with them typically have a harmonic mode at 1,800 to 2,100 cm⁻¹, which cells without them lack."]}, "run_times": ["r²SCAN+rVV10 relaxation, perturbation theory with a field and Allen–Feldman sums in our DFT code (99 atoms): 363 s on 16 vCPUs (AMD EPYC)."]}